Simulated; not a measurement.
{"formula": "YMnRuGe2", "space_group": "I-4m2", "property": "surface energy and work function", "of": {"face": "(1 0 3)", "terminations": ["half a plane of Mn, with Ge at 0.28 Å beneath it as cut", "half a plane of Mn, with Ru at 1.34 Å beneath it as cut"]}, "method": {"name": "r²SCAN on a slab", "program": "dft", "known_error": "In our r²SCAN tests on four faces of Fe and Ni, work functions were 0.25 to 1.0 eV too low, and Fe's mean surface energy matched measurement; other magnets' are untested."}, "notes": ["The slab was started in the crystal's magnetic order, and no other was tried at the face.", "The surface stress is rough: in our test on one face of a metal, it went from 0.8 to 1.9 N/m with the mesh and the thickness.", "The moments are sizes, for each element's outermost atoms, however deep those lie. Each is within a sphere whose radius is about 0.4 of its atom's shortest bond, so a change in that bond at the face changes the value by that alone.", "The cut leaves half of one plane on each side, and a face that ends in a whole plane can have very different values.", "The cut breaks 12.3 Y–Ge (3.11 Å), 9.2 Y–Mn (3.36 Å), 9.2 Y–Ru (3.36 Å), 6.2 Mn–Ge (2.46 Å), 6.2 Mn–Ru (2.85 Å), 3.1 Ge–Ge (2.54 Å) and 3.1 Ru–Ge (2.46 Å) bonds per nm², for the two new faces together.", "The slab's two sides differ, so its energy and stress are their means, and any pair of numbers is in the order of the terminations.", "The slab is bare and stoichiometric. A learned potential (PET-OMat) chose its cut and starting positions, from which r²SCAN relaxed it, with its middle held. A reconstruction may have been missed, and no other thickness was tried.", "The remaining notes are on the crystal's structure and ground state.", "r²SCAN can give a metal moments that are too large, or that the real one lacks, and can choose the wrong order."], "caution": "Some of these results are doubtful; see the notes after them.", "values": {"mean_surface_energy_J_per_m2": 1.46, "work_function_eV": [3.94, 3.66], "mean_tensile_surface_stress_averaged_over_directions_N_per_m": 0.9, "outer_atoms_move_out_from_slab_middle_A": [{"Mn": -0.19}, {"Mn": -0.25}], "moment_within_spheres_of_topmost_atoms_μB": [{"Mn": 3.78}, {"Mn": 4.14}], "their_moment_within_spheres_in_the_crystal_μB": [{"Mn": 3.26}, {"Mn": 3.26}]}, "structure": {"cell": {"a": 4.024, "c": 10.745}, "sites": [["Y", "2a", 0, 0, 0], ["Mn", "2c", 0, 0.5, 0.25], ["Ru", "2d", 0, 0.5, 0.75], ["Ge", "4e", 0, 0, 0.382]], "relaxed_in": "r²SCAN", "starting_structure": "a calculated one from the Alexandria database", "slab": {"atoms": 40, "thickness_A": 10.7, "surface_cell": {"a": 8.05, "b": 8.33, "gamma": 104.0}}}, "ground_state": {"method": "r²SCAN", "program": "dft", "energy_above_hull_meV_per_atom": 0, "magnetic_order": "ferromagnetic"}, "notes_on_the_results": {"notes": ["Relaxing forms new Mn–Mn bonds of 2.53 Å.", "It moves Mn atoms by up to 2.9 Å, so the values are of a face that has rearranged, and may no longer end as it was cut.", "Another cut of this face gives 1.36 J/m², as the mean of its two sides."]}, "run_times": {"this_property": ["The learned potential PET-OMat, first guess at the structure, which DFT may not use (5 atoms): 8 s on 4 vCPUs (AMD EPYC).", "The learned potential PET-OMat, screening and relaxations of candidate slabs, 3 runs (at most 96 atoms): from 30 s (1 face) to 1.9 min (13 faces) on 16 vCPUs (Intel Xeon), summing to 3.1 min.", "r²SCAN relaxation in a fixed cell, 7 runs (spin-polarised, cell with vacuum): from 19 s (10 atoms, 81 k-points, 4 steps) to 3.8 min (40 atoms, 25 k-points, 5 steps) on 16 vCPUs (AMD EPYC), summing to 11 min.", "r²SCAN single point, 14 runs (spin-polarised): from 28 s (10 atoms, 196 k-points, cell with vacuum) to 4.3 min (40 atoms, 49 k-points, cell with vacuum) on 16 vCPUs, summing to 23 min.", "Together these used 9.7 vCPU-hours.", "These runs were for 7 cuts of its faces together."]}}